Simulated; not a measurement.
{"material": "amorphous SiO₂/largely crystalline HfO₂ with an oxide layer of 75% Sc and 25% Sm", "family": "dipole layers between amorphous silica and largely crystalline hafnia", "design": {"dopant": "Sm", "codopant": "Sc", "share": 75}, "added_cations_1e14_per_cm2": {"Sc": 5.44, "Sm": 1.81}, "method": "Learned potentials made this structure. NEP89 quenched the two films, and PET-MAD relaxed them, and then, with every mass set to 25 u, melted the middle of the stack at 5000 K, held it at 3200 K for 4.5 ps, cooled it to 1400 K in 9 ps and then to 100 K, and relaxed it. r²SCAN in our DFT code at 500 eV (PAW, Γ point, dipole correction) then relaxed it for up to 12 steps, towards 0.12 eV/Å. Atoms tagged 0 stayed where the potentials put them, and those tagged 2 moved as one body. The undoped stacks' and crystalline oxides' values were calculated beforehand in our DFT code, with the same PAW files. A threshold shift is the vacuum step of a blank, which is the same stack with a layer of HfO₂, less this stack's. The learned potential is poor for open 4f shells, so it melted Y in place of Sm, and only the DFT relaxation tells the two apart. There Sm is trivalent, with its 4f electrons held in the core, so their levels are left out of the gap.", "check_against_measurements": "This method missed its check: for six elements, differences between mean shifts were 0.32 V off, where 0.25 was allowed and predicting no change gives 0.44. That supports a large change's direction, and not its size. The other quantities are unchecked. Measured with Sc alone, in other stacks: −0.05 V for a whole film of its oxide, with fixed charge taken out (Adachi et al., ECS Transactions 11(4), 157, 2007). No measured shift was compared for Sm.", "limits": "There is no silicon channel, gate metal or fixed charge, and the layer was put at the interface by hand. The potentials have no explicit long-range electrostatics. PET-MAD's energies favour large dipoles more than r²SCAN's do, so it probably exaggerates differences between layers. The slab's free faces can set its gap. The melt's height is fixed by an assumed volume for each oxide, which the added thickness mostly repeats.", "note": "This is one small glass. Its step scatters from glass to glass by 0.6 to 1.2 V, depending on the layer, so only the mean of many is a prediction. A state's shares are as our DFT code divides it among the atoms, and another division would give other shares.", "caution": "Some of these results are doubtful; see the notes after them.", "zero_of_the_shifts": "The blank only adds HfO₂ to HfO₂, which should shift nothing, yet its vacuum step lies 0.26 ± 0.05 V from that of the stack with no layer, for an unknown cause. So the zero of these shifts is unsure by about that much, and those from the blank were mostly more negative than the measured ones. This layer's mean shift is negative from the blank and positive from the stack with no layer, so the calculation doesn't show which way it moves a threshold.", "threshold_shift_of_all_cells_V": {"mean": -0.193, "standard_error": 0.064, "cells": 128, "mean_from_the_stack_with_no_layer": 0.072}, "r2SCAN": {"vacuum_step_hafnia_less_silica_eV": -1.299, "slab_gap_eV": 4.148, "highest_filled_state_shares": {"O": 0.95, "Si": 0.0, "Hf": 0.04, "Sm": 0.0, "Sc": 0.0}, "lowest_empty_state_shares": {"O": 0.27, "Si": 0.03, "Hf": 0.02, "Sm": 0.01, "Sc": 0.67}, "threshold_shift_V": -0.704, "largest_force_left_eV_per_angstrom": 0.111, "dopants": {"Sc": {"effective_coordination_number": 4.99, "oxygen_bond_angstrom": 2.094, "share_of_its_oxygens_on_Si": 0.67, "share_of_its_oxygens_on_Hf": 0.48}, "Sm": {"effective_coordination_number": 6.28, "oxygen_bond_angstrom": 2.36, "share_of_its_oxygens_on_Si": 0.42, "share_of_its_oxygens_on_Hf": 0.58}}, "Si_O_Si_bridges": 37, "oxygens_on_one_Si": 22, "O_O_bonds": 0}, "structure_from_the_learned_potentials": {"cell_angstrom": [10.5, 10.5, 29.0], "elements": "O O Si O Si Si Si O O O O Si O O O O O O O Si O Si O Si O Si Si O O Si O Si O O O O O Si O O Si O Si Si O O Si O O O O Si Si O O O Si O Si O O O O O O O O Si O Si Si O Hf O O Hf O Hf O O Hf O Hf O O O O O Hf Hf O O Hf O O O O Hf O O Hf O O O O O O O Hf Hf O O O O Hf O Hf O Hf Hf O O Hf Hf Hf O O Hf O O Hf O Hf O O O O Hf O Hf O O O O Sm O O O O Sc O Sc Sc O O Sc O O O Sc O Sc Sm O", "tags": "01110001101101101001010101101101101111000100010111111011000110001001110122111111122221211221121121211211112212212122222112221121222221112211212111111111111111111111", "positions_angstrom": [[1.367, 3.552, 9.067], [0.424, 4.333, 11.397], [6.946, 4.749, 9.629], [2.238, 6.895, 12.902], [2.68, 0.043, 7.272], [1.785, 3.06, 7.57], [7.221, 2.867, 5.955], [5.917, 7.249, 12.809], [9.069, 8.867, 10.935], [1.906, 1.447, 7.504], [8.235, 5.892, 12.93], [6.053, 8.836, 12.884], [5.672, 4.278, 8.659], [10.365, 9.582, 18.555], [6.662, 9.478, 11.526], [3.459, 10.0, 8.618], [4.349, 3.332, 15.847], [0.466, 3.497, 6.645], [2.461, 7.602, 8.597], [10.39, 3.642, 12.752], [6.526, 1.433, 5.554], [3.82, 7.241, 16.541], [8.234, 2.994, 7.308], [7.872, 9.879, 10.54], [9.153, 5.465, 6.578], [6.663, 5.825, 12.557], [4.025, 0.154, 13.927], [6.089, 9.77, 6.788], [8.346, 0.914, 10.821], [3.305, 2.87, 16.956], [8.081, 5.749, 8.896], [0.197, 8.774, 10.902], [2.618, 2.913, 11.172], [5.876, 3.805, 6.168], [9.198, 0.476, 14.579], [0.79, 7.249, 10.819], [6.402, 5.513, 10.961], [1.773, 4.126, 10.499], [10.291, 7.312, 7.891], [7.688, 7.738, 7.366], [4.943, 3.433, 7.479], [0.643, 10.066, 16.103], [8.811, 6.591, 7.698], [9.366, 3.856, 6.425], [3.839, 0.305, 6.124], [3.502, 8.028, 10.73], [5.399, 0.698, 6.52], [2.652, 5.475, 10.608], [3.098, 3.935, 13.574], [5.939, 4.729, 13.562], [5.236, 0.869, 14.749], [2.502, 2.663, 12.753], [7.855, 2.32, 11.461], [5.242, 8.067, 8.578], [7.566, 3.368, 10.276], [0.953, 2.437, 13.182], [3.756, 8.474, 9.149], [8.5, 3.417, 5.036], [6.584, 8.789, 7.956], [1.858, 2.197, 16.611], [3.884, 1.72, 17.963], [1.533, 9.385, 6.975], [3.312, 3.668, 7.268], [7.314, 9.8, 9.004], [3.613, 1.526, 13.055], [0.505, 9.265, 9.368], [5.182, 1.82, 7.711], [9.698, 9.7, 15.483], [8.975, 2.927, 12.5], [2.337, 6.945, 11.257], [1.046, 8.33, 8.154], [0.898, 9.406, 12.21], [8.509, 9.579, 22.43], [5.011, 0.515, 23.957], [7.329, 6.793, 15.325], [1.342, 0.317, 17.839], [10.332, 4.08, 18.34], [1.453, 5.449, 18.467], [6.756, 1.299, 18.282], [4.967, 9.35, 20.278], [10.283, 2.654, 19.786], [10.256, 5.447, 22.148], [1.504, 4.328, 22.434], [3.259, 0.191, 22.145], [3.257, 5.438, 22.139], [8.456, 9.338, 20.246], [10.259, 0.196, 22.137], [6.731, 4.154, 18.232], [10.334, 8.017, 19.851], [6.759, 6.914, 23.53], [1.507, 0.513, 23.958], [2.71, 7.254, 15.356], [5.04, 0.133, 18.683], [1.504, 2.955, 23.908], [6.951, 6.707, 18.068], [8.524, 6.816, 20.068], [5.004, 2.957, 23.912], [8.572, 5.43, 18.545], [3.256, 2.913, 21.952], [4.795, 8.528, 16.558], [6.774, 2.724, 19.778], [8.506, 5.767, 23.964], [3.087, 9.762, 18.403], [1.572, 6.797, 19.999], [1.513, 9.25, 20.41], [3.035, 6.948, 17.997], [10.257, 8.17, 21.951], [6.758, 8.168, 21.947], [6.774, 7.902, 19.837], [10.258, 6.917, 23.536], [5.008, 5.765, 23.953], [4.967, 6.885, 19.89], [10.259, 2.92, 21.95], [4.978, 4.057, 20.23], [3.259, 6.912, 23.527], [3.258, 8.164, 21.943], [10.259, 1.663, 23.532], [6.76, 0.196, 22.14], [6.759, 1.661, 23.535], [3.299, 2.728, 19.883], [8.501, 4.088, 20.191], [8.509, 0.513, 23.958], [1.508, 9.578, 22.429], [3.258, 1.662, 23.536], [8.488, 0.087, 18.576], [1.563, 1.588, 19.547], [8.507, 8.209, 23.903], [3.15, 8.167, 19.808], [5.007, 8.206, 23.901], [8.51, 2.955, 23.906], [5.007, 4.324, 22.433], [6.759, 5.443, 22.142], [8.508, 4.33, 22.435], [10.269, 6.637, 18.237], [6.684, 9.32, 18.353], [8.806, 4.927, 16.356], [1.51, 8.207, 23.902], [5.009, 9.578, 22.429], [3.211, 4.058, 18.18], [7.292, 0.967, 14.266], [1.51, 5.766, 23.959], [5.001, 1.511, 20.171], [6.753, 2.916, 21.954], [10.036, 8.266, 14.69], [6.609, 4.752, 15.916], [2.73, 10.132, 14.64], [4.566, 9.485, 12.966], [7.019, 2.699, 15.128], [6.884, 9.373, 14.192], [5.085, 2.957, 13.994], [8.559, 1.56, 20.048], [1.595, 8.697, 13.958], [6.779, 8.295, 16.407], [9.972, 1.534, 17.882], [1.439, 4.963, 16.352], [2.144, 5.474, 14.516], [8.476, 9.564, 16.582], [1.571, 4.082, 20.238], [4.777, 5.905, 16.548], [5.063, 5.417, 18.609], [6.671, 1.897, 12.536], [9.08, 6.358, 14.633], [10.402, 3.346, 16.222], [0.025, 4.657, 14.048]]}, "structure_after_r2SCAN": {"cell_angstrom": [10.5, 10.5, 29.0], "elements": "O O Si O Si Si Si O O O O Si O O O O O O O Si O Si O Si O Si Si O O Si O Si O O O O O Si O O Si O Si Si O O Si O O O O Si Si O O O Si O Si O O O O O O O O Si O Si Si O Hf O O Hf O Hf O O Hf O Hf O O O O O Hf Hf O O Hf O O O O Hf O O Hf O O O O O O O Hf Hf O O O O Hf O Hf O Hf Hf O O Hf Hf Hf O O Hf O O Hf O Hf O O O O Hf O Hf O O O O Sm O O O O Sc O Sc Sc O O Sc O O O Sc O Sc Sm O", "tags": "01110001101101101001010101101101101111000100010111111011000110001001110122111111122221211221121121211211112212212122222112221121222221112211212111111111111111111111", "positions_angstrom": [[1.367, 3.552, 9.067], [0.468, 4.378, 11.324], [6.949, 4.761, 9.595], [2.276, 6.928, 12.854], [2.68, 0.043, 7.272], [1.785, 3.06, 7.57], [7.221, 2.867, 5.955], [5.969, 7.301, 12.722], [9.085, 8.896, 10.949], [1.906, 1.447, 7.504], [8.266, 5.894, 12.827], [6.077, 8.883, 12.841], [5.672, 4.278, 8.659], [10.42, 9.714, 18.377], [6.688, 9.586, 11.519], [3.459, 10.0, 8.618], [4.441, 3.447, 15.691], [0.466, 3.497, 6.645], [2.461, 7.602, 8.597], [10.431, 3.689, 12.668], [6.526, 1.433, 5.554], [3.866, 7.384, 16.401], [8.234, 2.994, 7.308], [7.905, 9.914, 10.519], [9.153, 5.465, 6.578], [6.695, 5.868, 12.466], [4.082, 0.209, 13.882], [6.089, 9.77, 6.788], [8.406, 0.947, 10.755], [3.384, 3.005, 16.798], [8.081, 5.749, 8.896], [0.216, 8.795, 10.904], [2.681, 2.948, 11.106], [5.876, 3.805, 6.168], [9.283, 0.538, 14.34], [0.788, 7.262, 10.818], [6.385, 5.542, 10.894], [1.826, 4.163, 10.458], [10.291, 7.312, 7.891], [7.688, 7.738, 7.366], [4.943, 3.433, 7.479], [0.688, 10.192, 15.942], [8.811, 6.591, 7.698], [9.366, 3.856, 6.425], [3.839, 0.305, 6.124], [3.507, 8.062, 10.723], [5.399, 0.698, 6.52], [2.691, 5.517, 10.551], [3.13, 3.957, 13.481], [5.949, 4.774, 13.438], [5.312, 0.956, 14.638], [2.533, 2.678, 12.681], [7.907, 2.356, 11.378], [5.242, 8.067, 8.578], [7.612, 3.397, 10.203], [0.98, 2.472, 13.101], [3.756, 8.474, 9.149], [8.5, 3.417, 5.036], [6.584, 8.789, 7.956], [1.959, 2.296, 16.454], [4.004, 1.897, 17.815], [1.533, 9.385, 6.975], [3.312, 3.668, 7.268], [7.314, 9.8, 9.004], [3.642, 1.539, 12.969], [0.505, 9.265, 9.368], [5.182, 1.82, 7.711], [9.759, 9.806, 15.311], [9.018, 2.962, 12.423], [2.345, 6.971, 11.223], [1.046, 8.33, 8.154], [0.961, 9.449, 12.168], [8.577, 9.754, 22.245], [5.079, 0.689, 23.772], [7.421, 6.938, 15.171], [1.414, 0.436, 17.689], [10.387, 4.223, 18.194], [1.507, 5.586, 18.313], [6.831, 1.459, 18.116], [5.043, 9.516, 20.099], [10.353, 2.801, 19.626], [10.324, 5.621, 21.963], [1.572, 4.502, 22.249], [3.327, 0.366, 21.96], [3.325, 5.613, 21.954], [8.509, 9.506, 20.067], [10.327, 0.371, 21.952], [6.797, 4.301, 18.1], [10.398, 8.164, 19.674], [6.827, 7.089, 23.345], [1.575, 0.688, 23.773], [2.72, 7.382, 15.258], [5.119, 0.293, 18.514], [1.572, 3.13, 23.723], [6.985, 6.843, 17.906], [8.586, 6.984, 19.892], [5.072, 3.131, 23.727], [8.639, 5.585, 18.386], [3.324, 3.087, 21.767], [4.852, 8.654, 16.38], [6.844, 2.875, 19.613], [8.574, 5.941, 23.779], [3.175, 9.917, 18.214], [1.63, 6.965, 19.837], [1.584, 9.438, 20.211], [3.101, 7.096, 17.86], [10.325, 8.344, 21.766], [6.826, 8.342, 21.762], [6.835, 8.068, 19.656], [10.326, 7.091, 23.351], [5.076, 5.94, 23.768], [5.027, 7.055, 19.731], [10.327, 3.095, 21.765], [5.03, 4.225, 20.054], [3.327, 7.086, 23.342], [3.326, 8.339, 21.758], [10.328, 1.838, 23.347], [6.828, 0.37, 21.955], [6.827, 1.836, 23.35], [3.379, 2.879, 19.713], [8.571, 4.249, 20.032], [8.577, 0.688, 23.773], [1.576, 9.753, 22.244], [3.326, 1.836, 23.351], [8.552, 0.241, 18.405], [1.639, 1.752, 19.357], [8.576, 8.383, 23.718], [3.212, 8.334, 19.635], [5.075, 8.381, 23.716], [8.578, 3.13, 23.721], [5.076, 4.498, 22.248], [6.827, 5.617, 21.957], [8.576, 4.505, 22.25], [10.337, 6.785, 18.076], [6.747, 9.474, 18.163], [8.892, 5.104, 16.229], [1.578, 8.381, 23.717], [5.077, 9.752, 22.244], [3.265, 4.2, 18.002], [7.366, 1.027, 14.122], [1.578, 5.94, 23.774], [5.079, 1.665, 20.017], [6.821, 3.091, 21.77], [10.099, 8.349, 14.58], [6.655, 4.845, 15.764], [2.809, 10.216, 14.641], [4.582, 9.502, 12.942], [7.162, 2.73, 15.005], [6.906, 9.429, 14.14], [5.128, 2.992, 13.843], [8.631, 1.717, 19.875], [1.674, 8.777, 13.937], [6.84, 8.441, 16.233], [10.043, 1.662, 17.721], [1.504, 5.074, 16.219], [2.236, 5.54, 14.431], [8.531, 9.74, 16.404], [1.648, 4.245, 20.066], [4.778, 6.03, 16.376], [5.119, 5.586, 18.459], [6.69, 1.972, 12.42], [9.158, 6.453, 14.501], [10.407, 3.377, 16.038], [0.085, 4.727, 13.93]]}, "notes_on_the_results": {"known_limit": "Where our DFT code holds a lanthanide's 4f shell in the core, it uses pslibrary's PAW files with an added f projector. That projector was set by agreement with VASP, so a repeat in VASP isn't wholly independent. "}, "run_times": ["melt and quench of 2 cells with the learned potential PET-MAD, 64 runs (164 atoms): 2,531 to 5,647 s each on 4 vCPUs (AMD EPYC, Intel Xeon).", "r²SCAN relaxation in our DFT code, 128 runs (164 atoms): 131 to 772 s each on 16 vCPUs (AMD EPYC, Intel Xeon).", "HSE06 single point in our DFT code, 4 runs (164 atoms): 539 to 1,003 s each on 16 vCPUs (AMD EPYC, Intel Xeon)."]}